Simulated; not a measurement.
{"formula": "BaPt4Au8", "space_group": "I4/mmm", "property": "orbital make-up of the electronic states", "method": {"name": "r²SCAN, with Löwdin's projections of the states", "program": "our DFT code", "known_error": "In our tests on 61 crystals, our DFT code and VASP agreed within 0.05 eV on a centre and 1 point on a share nine times in ten, but another choice of orbitals often changes a share by 10 to 60% of itself, and typically moves a centre by 0.1 eV, or by 0.3 for an early metal's d and 0.7 for a metal's p."}, "notes": ["Our DFT code projects the states on free atoms' orbitals, made orthogonal by Löwdin's method, and our own script averages over energy, so counts and shares are approximate.", "A shell's centre is the mean energy of the middle 80% of its filled states, over all its element's atoms, and its marks are the means around their 10% and 90% points. Its count includes its share of the bonds, so a formally empty shell has one too.", "Energies are from the Fermi level, and states are counted down to −12 eV, or −17 for Ba 5p. A shell may have gaps between its marks, so its centre is a mean and needn't be a level. Weight in a distant band can pull a mark far out, and the centre too.", "Densities of states are of both spins, and are converged to about 5%, except beside narrow peaks and in dips. Those at the Fermi level are averaged over about 0.1 eV, so beside a steep edge they take in its tail.", "The rest of the states lies in shells that aren't named, such as most elements' outer s, or in no orbital, as between the atoms. Most metals' empty p shells aren't projected on, so their neighbours' counts and shares take in part of that weight.", "The empty d shell of Ba is projected on for the shares, and not for the counts.", "The d shell of Ba is wide enough to take in part of the neighbours' states, so its weight at the Fermi level can be too high.", "These states are calculated without spin–orbit coupling, which would split Au 5d, Ba 5p and Pt 5d."], "values": {"filled_shells": {"Ba 5p": {"electrons_per_atom": 6.0, "centre_eV": -13.03, "lower_mark_eV": -13.1, "upper_mark_eV": -11.8}, "Pt 5d": {"electrons_per_atom": 9.2, "centre_eV": -2.77, "lower_mark_eV": -5.6, "upper_mark_eV": -0.9}, "Au 5d": {"electrons_per_atom": 9.7, "centre_eV": -4.05, "lower_mark_eV": -5.8, "upper_mark_eV": -1.9}}, "states_at_the_fermi_level_per_eV_per_atom": 0.46, "mean_states_per_eV_per_atom_in_ranges_from_the_fermi_level": {"−1.5 to 0 eV": 0.82, "−0.3 to 0 eV": 0.45, "0 to 0.3 eV": 0.39, "0 to 1.5 eV": 0.29}, "shares_at_the_fermi_level_percent": {"Pt 5d": 42, "Au 5d": 20, "Ba 5d": 3, "the rest": 35}, "states_at_the_fermi_level_per_eV_per_atom_of_its_element": {"Ba 5d": 0.19, "Pt 5d": 0.62, "Au 5d": 0.15}}, "structure": {"cell": {"a": 9.381, "c": 5.565}, "sites": [["Ba", "2a", 0, 0, 0], ["Pt", "8f", 0.25, 0.25, 0.25], ["Au", "8i", 0.3435, 0, 0], ["Au", "8j", 0.2735, 0.5, 0]], "relaxed_in": "r²SCAN", "starting_structure": "a calculated one from the Alexandria database"}, "ground_state": {"method": "r²SCAN", "program": "our DFT code", "energy_above_hull_meV_per_atom": 21, "magnetic_order": "none"}, "notes_on_the_results": {"notes": ["Within 1.5 eV of the Fermi level the density of states, per eV and atom and averaged over about 0.1 eV, is highest (1.41) at −1.25 eV. Within 1.5 eV of the Fermi level it is lowest (0.21) at +1.25 eV."]}, "run_times": {"this_property": ["Our DFT code, r²SCAN single point with density of states, 2 runs (13 atoms, 8×8×8 k-mesh, 14×14×14 k-mesh for the density of states): 36 to 51 s each on 16 vCPUs.", "Of these, the runs added for the analysis of the shells (methods run: r²SCAN) used 9.6 vCPU-minutes.", "Of these, the runs added for the analysis of the Fermi level (methods run: r²SCAN) used 14 vCPU-minutes.", "A calculation may also rest on runs that weren't added for it."]}}